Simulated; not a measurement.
{"formula": "Ga7BN8", "space_group": "Cm", "property": "point defect", "of": {"defect": "N vacancy", "site": ["N", "4b", 0.0777, 0.2775, 0.5267]}, "method": {"name": "DD-RSH-CAM supercell at one k-point, with the atoms relaxed from where r²SCAN left them after a search in PBEsol, and corrected for its size, with r²SCAN's changes of energy in a larger supercell of 128 atoms", "program": "VASP 6.6.1, with our DFT code for the band gap and the permittivities, and pydefect 0.10.1 for the correction", "known_error": "Seven anion vacancies' levels were 0.2 eV from measured ones on average; those tests had no larger supercell and no relaxation in the hybrid."}, "notes": ["An element's sites are numbered in the order in which the structure lists them.", "The remaining notes are on the crystal's structure and ground state.", "The gap in r²SCAN is typically 20 to 30% too narrow, by our tests."], "caution": "Some of these results are doubtful; see the notes after them.", "values": {"host_band_gap_eV": 3.85, "stable_charges": [2, 1, 0], "further_charges_may_be_stable": true, "transition_levels": [{"charges": "+2/+1", "above_valence_band_eV": 0.75, "below_conduction_band_eV": 3.1}, {"charges": "+1/0", "above_valence_band_eV": null, "below_conduction_band_eV": null}], "capture_of_a_carrier": {"charge_before": 2, "captures": "electron", "zero_phonon_line_eV": 3.1, "relaxation_energy_eV": 1.03, "mean_phonon_energy_meV": 47, "huang_rhys_factor": 22.0, "classical_barrier_to_nonradiative_capture_eV": 1.03, "emission_peak_if_radiative_eV": 2.07, "emission_width_at_300_K_eV": 0.61}}, "structure": {"cell": {"a": 10.127, "b": 6.215, "c": 7.377, "beta": 133.1}, "sites": [["Ga", "2a", 0, 0, 0], ["Ga", "2a", 0.0972, 0, 0.6761], ["Ga", "2a", 0.5184, 0, 0.0025], ["Ga", "4b", 0.2661, 0.2506, 0.5136], ["Ga", "4b", 0.3446, 0.2446, 0.1737], ["B", "2a", 0.5934, 0, 0.6744], ["N", "2a", 0.3287, 0, 0.0038], ["N", "2a", 0.4301, 0, 0.6711], ["N", "2a", 0.792, 0, 0.9683], ["N", "2a", 0.9101, 0, 0.6752], ["N", "4b", 0.0777, 0.2775, 0.5267], ["N", "4b", 0.1548, 0.2452, 0.1754]], "relaxed_in": "r²SCAN", "starting_structure": "an ordered model of a disordered alloy, made by putting other elements into a structure from the Materials Project or the Crystallography Open Database and relaxing it with the learned potential PET-OMat"}, "ground_state": {"method": "r²SCAN", "program": "our DFT code", "energy_above_hull_meV_per_atom": 136, "magnetic_order": "none"}, "notes_on_the_results": {"notes": ["Charges from +3 to −1 were calculated, in a supercell of 64 atoms whose images lie 9.6 Å apart. There, at one mean-value k-point, away from Γ, VASP relaxed 31 defect structures with PBEsol, and then, with r²SCAN, the best at each charge that the defect held. A relaxation stops, often at its first step in the second functional, once it is predicted to gain under 4 meV more in the first or 8 meV in the second, and that gain is counted. One that runs out of steps may have up to 50 meV left. The size correction (after Kumagai and Oba) uses a static permittivity of 10.2 to 10.7 by axis. Each of three sites of N had its own search through the charges. The numbers here are for the site N5, on which the defect costs least in r²SCAN, to within 0.1 eV, in mid-gap. Of the six sites that N has, only three were calculated.", "VASP then relaxed the perfect cell and five of the defect's structures in DD-RSH-CAM, on the same lattice. The perfect cell's atoms moved by up to 0.01 Å, which gained 0.01 eV, and the defect's structures were given the same moves beforehand. The valence-band top is the perfect cell's highest level, moved by r²SCAN's step from its k-point to the true top. The gap of 3.85 eV is DD-RSH-CAM's by our DFT code on r²SCAN's structure, plus the 0.03 eV by which relaxing widened it at the cell's k-point. DD-RSH-CAM's share of exact exchange falls from 100% at short range to 18% at long range, which is the inverse of the crystal's electronic permittivity, and is half way between at 0.3 Å.", "With r²SCAN, VASP also relaxed the states that are stable or nearly so in a larger supercell, of 128 atoms whose images lie 11.9 Å apart, and corrected them likewise. That changed their energies by +0.22 eV at +2, +0.20 eV at +1, +0.27 eV at 0 and +0.41 eV at −1. DD-RSH-CAM wasn't run in that cell, and its energies at those charges are given the same changes.", "As the Fermi level rises through the gap, the defect's charge goes from +2 to +1, then 0. (+2/+1) lies 0.75 eV above the valence-band top and 3.10 eV below the conduction-band bottom. (+1/0) isn't settled: at a charge of 0, the study in r²SCAN, with self-interaction taken out, traps its electron, and the hybrid binds it less than that study does, and by under 0.6 eV if at all, starting from a structure from that study. It isn't known whether the defect can turn negative.", "Counting from the valence-band top, the study from r²SCAN's energies, in HSE06's gap of 3.4 eV, has (+2/+1) at 0.28 eV; (+1/0) at 2.95 eV. That puts (+2/+1) 3.12 eV and (+1/0) 0.44 eV below HSE06's conduction-band bottom. That study's energy at a charge of 0 isn't plain r²SCAN's, whose self-interaction tends to spread a carrier. The trapped electron's energy is taken from its orbital, as calculated in the same structure without that carrier. Not all of that study's levels are settled.", "At a charge of +2, with one unpaired electron and 46% of the atoms' spin on three Ga and one N, its nearest B (at first 1.70 Å away) moves about 0.55 Å outwards, and its 3 nearest Ga (at first 1.99 Å away) move about 0.25 Å outwards. At a charge of +1, its nearest B (at first 1.70 Å away) moves about 0.55 Å outwards, and its 3 nearest Ga (at first 1.99 Å away) move by under 0.05 Å on average.", "The defect's own relaxation in DD-RSH-CAM gained 0.03 eV at +2, 0.02 eV at +1 and 0.02 eV at −1. With self-interaction taken out, the study in r²SCAN traps an electron 0.44 eV from the conduction-band bottom, at a charge of 0. Methods can differ by half an eV or more on such a carrier, even on one structure.", "At a charge of +2 the defect can capture an electron from the conduction-band bottom, which frees 3.10 eV. The atoms then move, by 3.5 amu^½ Å in mass-weighted distance, and give 1.03 eV to phonons, so the emission peaks at 2.07 eV. Of that relaxation, 0.17 eV is the correction for the cell's size, mostly for the ions' polarisation beyond it. The motion and its forces are only those within the cell. By the forces that set off that motion, the phonons' mean energy is 47 meV, and so the Huang–Rhys factor is 22. That makes the band 0.52 eV wide at half its height in the cold, and 0.61 eV at 300 K. The two states' parabolas cross 1.0 eV up, which is the classical barrier to capture without light. Any error in DD-RSH-CAM's gap passes into these energies. Stiff modes rule the phonons' mean energy, so the Huang–Rhys factor is a lower bound. This hybrid's light wasn't checked against measurement.", "The levels on the other sites are only for information, and are from r²SCAN's energies in the first supercell, counted from HSE06's valence-band top. On N2 it costs 0.30 eV more in mid-gap, and has (+3/+1) at 0.33 eV; (+1/0) shallow, about 0.029 eV from the conduction-band bottom by a hydrogen-like model. On N6 it costs 0.94 eV more in mid-gap, and has (+1/0) at 2.67 eV; (0/−1) at 2.92 eV. Another site is within 0.1 eV of the cheapest somewhere in the gap, and its donor level may differ from the reported site's by over 0.25 eV, so the real crystal may have both sites' levels.", "These further numbers aren't settled. A state at a charge of 0 isn't counted, since a carrier is bound less than in r²SCAN with its self-interaction taken out. If it is counted, then by DD-RSH-CAM's own states, at +2, +1, 0 and −1, (+1/0) lies 0.25 eV below the conduction-band bottom.", "No starting structure put a second electron into the first one's distortion, so a state with two may lie lower than any here, which would deepen its level or add one."]}, "run_times": {"this_property": ["Our DFT code, r²SCAN DFPT permittivity and Born charges with their ground state (16 atoms, 100 k-points, further k-points of its own for the field's response): 20 s on 16 vCPUs (AMD EPYC).", "Our DFT code, RPA@r²SCAN dielectric matrix at one q-point with its ground state (16 atoms, 4 k-points, 707 empty bands, 150 eV screening cutoff): 18 s on 16 vCPUs (Intel Xeon).", "Our DFT code, DD-RSH-CAM single point (16 atoms, 63 k-points): 60 s on 16 vCPUs (AMD EPYC).", "Our DFT code, DD-RSH-CAM's screened stand-in single point with band energies (16 atoms, 63 k-points, bands at 2 k-points): 73 s on 16 vCPUs (AMD EPYC).", "Our DFT code, r²SCAN single point (16 atoms, 63 k-points): 9 s on 4 vCPUs (AMD EPYC 9R45).", "Our DFT code, HSE06 single point with band energies (16 atoms, 63 k-points, bands at 2 k-points): 90 s on 16 vCPUs (AMD EPYC).", "Our DFT code, r²SCAN single point with band energies (16 atoms, 108 k-points, bands at 4 k-points): 35 s on 4 vCPUs (Intel Xeon).", "Our DFT code, r²SCAN DFPT Γ-point phonons, permittivity and Born charges with their ground state (16 atoms, 100 k-points, further k-points of its own for the field's response): 64 s on 16 vCPUs (AMD EPYC).", "pydefect, finite-size charge corrections, 47 runs: 2 to 3 s each on 4 vCPUs, summing to 97 s.", "Its runs, timed or not, include those on the perfect crystal, and the semilocal search for the defect's structures."]}}